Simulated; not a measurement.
{"formula": "BaSrPt4", "space_group": "F-43m", "property": "relaxed structure and formation energy", "method": {"name": "r²SCAN", "program": "our DFT code", "known_error": "On alloys and other crystals with few anions or none in our tests, it missed measured formation enthalpies by 0.05 eV per atom and volumes by 1.5% on average. Its competing phases and elements may have used any of our builds. Put on one zero, their energies agreed within 0.13 meV per atom in nine of ten, but about one magnetic run in fifty ended in another state."}, "notes": ["A learned potential took the relaxation's first steps, and DFT finished it. No distortion of lower symmetry was looked for, except any that an order of spins or orbitals brings, so the crystal may be unstable against one.", "The values with spin–orbit coupling rest on a further run, with no atom moved. All the others leave it out. In our tests on six compounds, our DFT code and VASP differed by 0.01 eV per atom on average in the coupling's effect on the formation energy.", "The hull is built from a list of measured and predicted phases of these elements, in the same method. Most of those were relaxed by a learned potential and then loosely by DFT, which in a few left the potential's cell as it was.", "In our tests the cohesive energies of 22 transition metals missed by 0.4 eV per atom on average, and a compound carries its elements' errors in proportion.", "The states at the Fermi level are averaged over about 0.1 eV.", "The formation energy is relative to bcc Ba, fcc Sr (ferromagnetic in r²SCAN, unlike the real metal; the moments lower that metal by about 8 meV per Sr atom) and fcc Pt.", "Our list of phases has no other structure of this formula, so none was compared."], "values": {"formation_energy_eV_per_atom": -0.889, "energy_above_hull_meV_per_atom": 16, "cohesive_energy_eV_per_atom": 5.31, "band_gap_eV": 0.0, "states_at_fermi_level_per_eV_per_atom": 0.63, "unenhanced_sommerfeld_coefficient_mJ_per_K2_per_mol_of_atoms": 1.49, "density_g_per_cm3": 13.5, "volume_Å3_per_atom": 20.6, "magnetic_order": "none", "formation_energy_with_spin_orbit_eV_per_atom": -0.846, "band_gap_with_spin_orbit_eV": 0.0, "states_at_fermi_level_with_spin_orbit_per_eV_per_atom": 0.64, "dimensions_of_bonding": 3, "is_polar": false, "nearest_neighbours_Å": {"Pt–Pt": 2.79, "Ba–Pt": 3.28, "Sr–Pt": 3.28}, "neighbours": {"Ba": "12 Pt at 3.28 Å and 4 Sr at 3.42 Å", "Sr": "12 Pt at 3.28 Å and 4 Ba at 3.42 Å", "Pt": "6 Pt (3 at 2.79 and 3 at 2.80 Å), 3 Sr at 3.28 Å and 3 Ba at 3.28 Å [icosahedron]"}, "lowest_mixture_of_other_formulas": [{"formula": "BaPt2", "space_group": "Fd-3m", "share_of_atoms": 0.5, "formation_energy_eV_per_atom": -0.863, "structure_is_from": "the Materials Project"}, {"formula": "SrPt2", "space_group": "Fd-3m", "share_of_atoms": 0.5, "formation_energy_eV_per_atom": -0.946, "structure_is_from": "the Materials Project"}], "energy_above_that_mixture_meV_per_atom": 16}, "structure": {"cell": {"a": 7.907}, "sites": [["Ba", "4a", 0, 0, 0], ["Sr", "4c", 0.25, 0.25, 0.25], ["Pt", "16e", 0.6247, 0.6247, 0.6247]], "relaxed_in": "r²SCAN", "before_relaxation": {"source": "a calculated one from the Alexandria database", "space_group": "F-43m", "cell": {"a": 7.982}, "sites": [["Ba", "4a", 0, 0, 0], ["Sr", "4c", 0.25, 0.25, 0.25], ["Pt", "16e", 0.6247, 0.6247, 0.6247]]}}, "notes_on_the_results": {"notes": ["The relaxed crystal is itself among the listed phases, one from Alexandria.", "No lower state came from starting with parallel spins."]}, "run_times": {"relaxation_and_ground_state": ["The learned potential PET-MAD, first guess at the structure, which DFT may not use (6 atoms): 14 s on 4 vCPUs (AMD EPYC).", "Our DFT code, r²SCAN single point, 5 runs (6 atoms): from 6 s (7×7×7 k-mesh, light settings) to 10 s (7×7×7 k-mesh, spin-polarised, light settings) on 4 vCPUs (AMD EPYC), summing to 43 s.", "Our DFT code, r²SCAN relaxation (6 atoms, 7×7×7 k-mesh, 4 steps): 12 s on 4 vCPUs (AMD EPYC).", "Our DFT code, r²SCAN single point with band energies (6 atoms, 7×7×7 k-mesh, bands at 72 k-points): 16 s on 4 vCPUs (AMD EPYC).", "Our DFT code, r²SCAN single point with density of states (6 atoms, 6×6×6 k-mesh, 12×12×12 k-mesh for the density of states): 15 s on 4 vCPUs (AMD EPYC).", "Our DFT code, r²SCAN+SOC single point with density of states (6 atoms, 6×6×6 k-mesh, 12×12×12 k-mesh for the density of states): 14 s on 16 vCPUs (AMD EPYC).", "Together these used 10 vCPU-minutes."]}}